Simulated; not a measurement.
{"formula": "Tl4GeS4", "space_group": "Cc", "property": "Seebeck coefficient against doping and temperature", "of": {"carriers": "electrons"}, "method": {"name": "Boltzmann equation at a constant relaxation time, on r²SCAN's bands with spin–orbit coupling and without rVV10", "program": "The DFT code and BoltzTraP2 26.3.1", "known_error": "In our only tests with gaps over 1 eV in r²SCAN, on three oxides and TiCoSb, whose gaps reach 2.2 eV, it fell short of all 14 measured coefficients, typically by a third. Our checks add no k-points between the lines that a note describes, so a value can occasionally be off by several times what they show, above all where many bands cross near an edge, as in a supercell."}, "notes": ["Each mass is that of one parabolic band with as many electrons and the same conductivity or Seebeck coefficient.", "The values without an axis are for grains of all orientations side by side. In so low a symmetry the axes are the conductivity's principal ones, which are found anew at each doping and temperature.", "While one sign of carrier conducts, the coefficient depends on how the relaxation time changes with energy, and not on its length. The second set of values has scattering in proportion to the density of states, which in doped crystals missed measurements by more, nearly always falling short, and sometimes had the wrong sign.", "The highest power factor is sought among the dopings of 10¹⁷ to 10²¹ per cm³ that give the coefficient the carriers' own sign, and leave the Fermi level within 0.5 eV of the gap.", "Doping only moves the Fermi level in the static crystal's bands, which is crude at 10²¹ per cm³. Phonon drag and polarons are left out, and whether the crystal can be so doped or so heated isn't calculated.", "The remaining notes are on the crystal's structure and ground state.", "The gap in r²SCAN+rVV10 is typically 20 to 30% too narrow, by our tests.", "With spin–orbit coupling a gap in r²SCAN+rVV10 is usually too narrow, so it needn't be nearer the real one than the gap without."], "structure": {"cell": {"a": 12.585, "b": 11.177, "c": 7.548, "beta": 112.21}, "sites": [["Tl", "4a", 0, 0.007, 0], ["Tl", "4a", 0.0919, 0.2939, 0.9849], ["Tl", "4a", 0.1627, 0.3714, 0.5048], ["Tl", "4a", 0.2978, 0.1136, 0.4102], ["Ge", "4a", 0.3719, 0.2121, 0.9559], ["S", "4a", 0.2009, 0.1444, 0.7662], ["S", "4a", 0.3459, 0.3602, 0.1311], ["S", "4a", 0.4582, 0.2812, 0.7704], ["S", "4a", 0.4701, 0.0606, 0.1367]], "relaxed_in": "r²SCAN+rVV10", "starting_structure": "a measured one from the Crystallography Open Database"}, "values": {"net_doping_per_cm3": [1e+18, 1e+19, 1e+20, 1e+21], "seebeck_coefficient_microvolt_per_K": {"300 K": [-538, -344, -179, -64], "600 K": [-664, -466, -275, -105], "900 K": [-715, -517, -320, -133]}, "seebeck_coefficient_with_scattering_by_density_of_states_microvolt_per_K": {"300 K": [-449, -253, -82, -30], "600 K": [-565, -368, -181, -56], "900 K": [-636, -438, -245, -86]}, "seebeck_coefficient_by_axis_microvolt_per_K": {"best conducting": {"300 K": [-526, -331, -163, -70], "600 K": [-644, -446, -256, -113], "900 K": [-728, -529, -332, -140]}, "second": {"300 K": [-564, -370, -200, -53], "600 K": [-683, -485, -292, -91], "900 K": [-697, -499, -303, -119]}, "third": {"300 K": [-526, -333, -177, -72], "600 K": [-668, -470, -281, -114], "900 K": [-722, -524, -328, -141]}}, "conductivity_over_relaxation_time_1e18_per_ohm_m_s": {"300 K": [0.03, 0.3, 2.7, 20], "600 K": [0.022, 0.22, 2.1, 17], "900 K": [0.018, 0.18, 1.7, 14]}, "conductivity_over_relaxation_time_by_axis_1e18_per_ohm_m_s": {"best conducting": {"300 K": [0.043, 0.42, 3.7, 26], "600 K": [0.028, 0.28, 2.6, 22], "900 K": [0.022, 0.22, 2.2, 19]}, "second": {"300 K": [0.029, 0.29, 2.9, 21], "600 K": [0.026, 0.26, 2.6, 18], "900 K": [0.02, 0.2, 1.9, 15]}, "third": {"300 K": [0.018, 0.17, 1.5, 12], "600 K": [0.013, 0.13, 1.2, 10], "900 K": [0.011, 0.11, 1.0, 8.8]}}, "undoped_seebeck_coefficient_microvolt_per_K": {"900 K": -357}, "undoped_seebeck_coefficient_with_scattering_by_density_of_states_microvolt_per_K": {"900 K": -604}, "undoped_seebeck_coefficient_by_axis_microvolt_per_K": {"best conducting": {"900 K": 35}, "second": {"900 K": -698}, "third": {"900 K": -478}}, "undoped_conductivity_over_relaxation_time_1e18_per_ohm_m_s": {"900 K": 0.00018}, "undoped_conductivity_over_relaxation_time_by_axis_1e18_per_ohm_m_s": {"best conducting": {"900 K": 0.00021}, "second": {"900 K": 0.00019}, "third": {"900 K": 0.00015}}, "undoped_carriers_of_each_sign_per_cm3": {"900 K": 6800000000000000.0}, "fermi_level_above_the_conduction_band_bottom_eV": {"300 K": [-0.09, -0.03, 0.04, 0.17], "600 K": [-0.26, -0.14, -0.02, 0.15], "900 K": [-0.46, -0.28, -0.1, 0.12]}, "conductivity_mass_in_electron_masses": {"300 K": [0.94, 0.95, 1.0, 1.4], "600 K": [1.3, 1.3, 1.3, 1.7], "900 K": [1.6, 1.6, 1.6, 2.0]}, "seebeck_mass_in_electron_masses": {"300 K": [1.4, 1.4, 1.7, 2.2], "600 K": [1.9, 1.9, 1.9, 1.9], "900 K": [1.9, 1.9, 1.9, 1.7]}, "highest_power_factor_over_relaxation_time_1e10_W_per_m_K2_s": {"300 K": 11, "600 K": 23, "900 K": 28}, "doping_at_that_power_factor_per_cm3": {"300 K": 4e+20, "600 K": 4e+20, "900 K": 5e+20}, "seebeck_coefficient_at_that_power_factor_microvolt_per_K": {"300 K": -109, "600 K": -163, "900 K": -182}, "gap_of_these_bands_eV": 1.77}, "ground_state": {"method": "r²SCAN+rVV10", "program": "dft", "energy_above_hull_meV_per_atom": 0, "magnetic_order": "none"}, "notes_on_the_results": {"notes": ["The bands have a gap of 1.77 eV, against a gap of 1.96 eV without spin–orbit coupling.", "Within 0.3 eV of their bottom, the conduction bands have minima at a point near k = (0.42, 0.04, −0.3) (2 valleys, in one spin–orbit branch), at a point near k = (0.42, 0, −0.33) (2 valleys, in one spin–orbit branch, 0.07 eV higher), at a point near k = (0.25, 0, 0.35) (2 valleys, in one spin–orbit branch, 0.08 eV higher), at a point near k = (0.17, 0, 0.25) (2 valleys, in one spin–orbit branch, 0.13 eV higher) and further off at other points. Here k is in the reciprocal axes of the conventional cell. Valleys with a barrier of under 15 meV between them count as one. Where the coupling parts the spins, a valley that is named for a point may lie beside it. Where two bands cross, the interpolation can make the crossing look like a valley.", "The sums count the calculated bands' states within 1.2 eV of the band edges, with BoltzTraP2's limit on the Fermi function's argument (fd._FD_XMAX) set to 60. For the second set, our script finds the mean squared velocity at each energy in bins of 0.005 meV, on up to eight randomly shifted k-meshes.", "BoltzTraP2 interpolated the bands from 1,141 k-points that symmetry leaves distinct, and misses further points near the edges by about 1 meV. The crystal's lattice planes lie up to 8.1 Å apart, so each k-point near a band edge was put on a line of 16 across the zone, at right angles to those planes. As a check, the sums were repeated with lines of half as many, with other random shifts. That changes the given tables of Seebeck coefficients and conductivities by 2% or less, with a coefficient's size taken as at least 86 μV/K and at most 500.", "The undoped values hang on the gap, and the coefficient above all on the assumption that electrons and holes have the same relaxation time. At 900 K they hold only for a perfect crystal, since a real one's defects can outnumber so few carriers. At 300 and 600 K so few carriers cross the gap that they aren't given."]}, "run_times": {"this_property": ["r²SCAN single point (18 atoms, 24 k-points): 16 s on 4 vCPUs (AMD EPYC).", "r²SCAN single point (18 atoms, 80 k-points): 13 s on 16 vCPUs (AMD EPYC).", "r²SCAN single point with band energies, 3 runs (18 atoms, 24 k-points): from 12 s (bands at 30 k-points) to 21 s (bands at 64 k-points) on 16 vCPUs (AMD EPYC), summing to 53 s.", "r²SCAN single point with band energies (18 atoms, 24 k-points, bands at 15 k-points): 36 s on 4 vCPUs (AMD EPYC).", "r²SCAN+SOC single point with band energies, 3 runs (18 atoms, 24 k-points): from 91 s (bands at 27 k-points) to 5.7 min (bands at 181 k-points) on 16 vCPUs (Intel Xeon), summing to 12 min.", "r²SCAN+SOC single point with band energies, 4 runs (18 atoms, 24 k-points): from 3.9 min to 7.5 min (both of those: bands at 198 k-points) on 16 vCPUs (Intel Xeon), summing to 21 min.", "BoltzTraP2, band interpolation and Boltzmann transport, 2 runs (18 atoms, 32 bands): 48 s (980 irreducible k-points) and 55 s (1,141 irreducible k-points) on 4 vCPUs (Intel Xeon).", "BoltzTraP2, band interpolation and search for valleys (18 atoms, 32 bands, 356 irreducible k-points): 3 s on 4 vCPUs (Intel Xeon).", "Together these used 9.3 vCPU-hours."]}}